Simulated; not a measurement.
{"formula": "In2Te2S", "space_group": "I4_1md", "property": "band gap", "method": {"name": "HSE06, without phonons or spin–orbit coupling, but for the values that name the coupling", "program": "dft", "known_error": "In our tests on 150 semiconductors to which it gave 1 to 4 eV, HSE06 missed the measured gap by 0.3 eV on average, and was up to about 1 eV too narrow in ionic ones."}, "notes": ["The change that spin–orbit coupling makes to the gap is from HSE06 made self-consistent with it.", "In our tests on 16 gaps under 4 eV, HSE06 with the coupling was 0.2 eV narrower than measured on average, and it can be 1 eV narrower in an ionic crystal."], "values": {"band_gap_eV": 1.91, "gap_type": "direct", "valence_top_at": "Γ", "conduction_bottom_at": "Γ", "least_direct_gap_eV": 1.91, "band_gap_with_spin_orbit_eV": 1.79, "least_direct_gap_with_spin_orbit_eV": 1.79}, "structure": {"cell": {"a": 7.837, "c": 12.942}, "sites": [["In", "8b", 0, 0.2445, 0], ["Te", "8b", 0, 0.2363, 0.2163], ["S", "4a", 0, 0, 0.6443]], "relaxed_in": "r²SCAN+rVV10", "starting_structure": "a calculated one from the Alexandria database"}, "ground_state": {"method": "r²SCAN+rVV10", "program": "dft", "energy_above_hull_meV_per_atom": 126, "band_gap_eV": 1.47, "band_gap_with_spin_orbit_eV": 1.39, "magnetic_order": "none"}, "notes_on_the_results": {"notes": ["The remaining notes are on the crystal's structure and ground state.", "Another structure of this formula, one from Alexandria in space group C2/m, lies 61 meV per atom below the crystal."]}, "run_times": {"this_property": ["HSE06 single point with band energies (10 atoms, 75 k-points, bands at 2 k-points): 57 s on 16 vCPUs (AMD EPYC).", "HSE06 single point (10 atoms, 16 k-points): 16 s on 16 vCPUs (AMD EPYC).", "HSE06+SOC single point (10 atoms, 16 k-points): 93 s on 16 vCPUs (AMD EPYC).", "Together these used 44 vCPU-minutes."]}}